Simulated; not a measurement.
{"material": "amorphous Ta₇₂Si₁₇Ba₁₁ oxide", "family": "optical oxide films and glasses", "design": {"base": "Ta", "second": "Ba", "second_percent": 11, "third": "Si", "third_percent": 17, "fourth": null, "fourth_percent": 0}, "nominal_atomic_percent": {"Ba": 3.38, "O": 69.23, "Si": 5.23, "Ta": 22.15}, "method": "One cell of this glass, which learned potentials quenched from the melt and DFT then relaxed. One cell's values scatter about the glass's. Springs kept the hot anions from pairing. So fast a quench leaves more disorder than a real glass has, and the composition may really crystallise or unmix. VASP then calculated the cells in r²SCAN+rVV10 at one k-point, without spin. A cell counts as relaxed if no force is over 0.15 eV/Å. A learned potential proposes how the ions follow a strain or a field, and directions in which it slides are pinned. That can leave one cell's modulus a fifth too high. The moduli are Voigt's averages, an upper bound. Neighbours are counted within 1.32 times the cation's usual distance to its three nearest anions, and their means are over the cations. The mean bond length averages each kind of bond's median. The formation energy is from the elements' crystals and molecules, whose runs had their own cutoff and k-meshes, with no correction. The electrons' responses are plain r²SCAN's. The spectrum is of independent electrons on a finer mesh, with the empty bands raised by HSE06's shift. Tauc's line is fitted where α is 30,000 to 200,000 per cm, and no gap is given where it ends well below the cells' lowest transitions. The index is at 633 nm, from ε∞ in a finite field, with that spectrum's dispersion.", "check_against_measurements": {"summary": "Against measurements on dense films and bulk glasses of oxides and oxynitrides, this method's mean error, and its root-mean-square error in a change, were: density 1% low and 5% (45 cases); Young's modulus 18% low and 21% (29 cases); index 1% high and 3% (34 cases); dielectric constant κ 3% low and 37% (76 cases); Tauc gap 13% low and 23% (31 cases, and 1 with no value). Over amorphous materials of all sorts, they were 1% high and 2% for 50 bond lengths, and 1% high and 13% for 53 coordination numbers. No formation energy or thermal conductivity was compared.", "properties": {"density": {"bar": "met", "least_change_taken_as_resolved": "12%"}, "Young's modulus": {"bar": "missed, with an error in a change of 21% (23% among films), against a bar of 11% and 64% for predicting no change", "least_change_taken_as_resolved": "26%"}, "refractive index": {"bar": "missed, with an error in a change of 4.1% among films, against a bar of 3.5% and 19% for predicting no change", "least_change_taken_as_resolved": "7%"}, "dielectric constant κ": {"bar": "missed, with an error in a change of 37% (45% among films), against a bar of 15% and 90% for predicting no change", "least_change_taken_as_resolved": "57%"}, "Tauc gap": {"bar": "missed, with an error in a change of 23%, against a bar of 9% and 39% for predicting no change", "least_change_taken_as_resolved": "26%"}, "mean bond length": {"bar": "missed, with an error in a change of 2.7% among films, against a bar of 2% and 22% for predicting no change", "least_change_taken_as_resolved": "4%"}, "mean coordination number": {"bar": "missed, with an error in a change of 13% (15% among films), against a bar of 10% and 69% for predicting no change", "least_change_taken_as_resolved": "17%"}}}, "atoms_in_the_cell": {"Ba": 3, "O": 68, "Si": 5, "Ta": 22}, "density_g_per_cm3": 6.475, "youngs_modulus_gpa": 75.711, "mean_coordination": 5.7, "mean_bond_length_angstrom": 2.08, "formation_energy_ev_per_atom": -3.072, "static_dielectric_constant": 14.336, "refractive_index": 1.954, "tauc_gap_ev": 4.85, "bulk_modulus_gpa": 59.326, "shear_modulus_gpa": 29.407, "electronic_dielectric_constant": 3.683, "hse06_gap_between_levels_at_gamma_ev": 4.95, "failures": [], "structure_from_the_learned_potential": {"cubic_cell_side_angstrom": 11.376, "positions_angstrom": {"Ba": [[5.797, 6.206, 7.302], [2.564, 0.531, 4.138], [9.124, 4.521, 8.868]], "O": [[9.527, 8.408, 6.865], [2.149, 6.667, 9.281], [6.293, 9.702, 8.621], [2.928, 2.148, 0.324], [7.418, 10.953, 10.75], [1.827, 3.978, 10.404], [2.395, 10.567, 1.406], [6.052, 1.274, 9.282], [6.866, 3.841, 5.284], [0.368, 9.943, 8.211], [1.769, 2.829, 5.392], [5.198, 9.907, 5.801], [4.6, 2.773, 6.133], [3.844, 0.335, 7.705], [1.177, 3.098, 1.997], [4.171, 5.46, 10.456], [11.106, 6.858, 8.196], [0.386, 8.392, 1.62], [2.477, 10.755, 9.666], [7.16, 6.162, 9.336], [6.432, 0.927, 6.797], [0.767, 1.376, 7.489], [2.812, 7.737, 0.772], [3.151, 5.718, 6.98], [6.768, 0.886, 1.707], [1.956, 4.881, 3.707], [8.381, 5.919, 3.887], [8.702, 5.881, 6.381], [9.885, 2.063, 1.643], [4.67, 0.248, 11.333], [0.555, 4.192, 7.64], [5.519, 1.344, 3.959], [6.108, 7.192, 3.085], [9.031, 6.429, 11.052], [7.192, 8.392, 10.751], [5.506, 2.936, 0.039], [0.848, 1.081, 11.019], [9.515, 3.157, 6.58], [10.424, 3.555, 11.118], [6.283, 10.177, 3.333], [8.438, 4.386, 1.44], [10.22, 11.044, 2.591], [6.642, 6.218, 0.666], [0.641, 6.06, 0.056], [2.087, 10.492, 6.226], [4.395, 5.002, 4.681], [4.049, 3.048, 8.977], [9.366, 8.226, 1.764], [4.195, 7.587, 5.263], [3.055, 4.771, 1.219], [8.926, 3.093, 3.775], [6.95, 7.951, 5.471], [3.84, 9.165, 3.259], [8.88, 9.583, 9.082], [0.944, 9.726, 3.575], [10.841, 4.509, 4.879], [8.079, 2.382, 11.068], [10.823, 8.315, 10.425], [3.618, 2.943, 3.165], [1.973, 7.219, 3.588], [10.842, 5.844, 2.207], [1.133, 6.402, 5.843], [8.037, 0.593, 3.991], [6.07, 4.215, 2.83], [10.63, 7.505, 4.322], [10.926, 1.471, 4.792], [8.995, 9.257, 4.28], [6.684, 3.77, 7.997]], "Si": [[7.435, 6.792, 10.755], [9.11, 3.13, 0.689], [2.519, 3.918, 2.511], [7.44, 9.665, 9.811], [6.611, 0.38, 3.23]], "Ta": [[7.175, 5.574, 2.374], [2.81, 0.222, 11.294], [5.527, 8.625, 4.143], [5.205, 3.239, 4.397], [10.468, 8.681, 8.581], [8.799, 7.631, 5.345], [5.512, 2.44, 7.842], [0.215, 2.746, 6.212], [0.817, 2.84, 0.131], [0.202, 5.916, 3.862], [8.709, 4.25, 5.267], [5.468, 10.844, 7.322], [3.937, 3.612, 10.755], [3.026, 6.183, 5.082], [10.426, 9.245, 3.024], [10.534, 7.189, 0.581], [1.309, 5.889, 7.711], [2.18, 8.787, 2.421], [2.479, 6.232, 11.118], [9.641, 1.358, 3.417], [6.492, 1.184, 11.185], [1.829, 11.215, 7.82]]}}, "structure_relaxed_by_dft": {"cubic_cell_side_angstrom": 11.297, "positions_angstrom": {"Ba": [[5.726, 6.215, 7.268], [2.701, 0.457, 4.401], [9.039, 4.499, 8.762]], "O": [[9.469, 8.3, 6.851], [2.129, 6.743, 9.214], [6.176, 9.593, 8.575], [2.918, 2.211, 0.277], [7.364, 10.88, 10.657], [1.844, 4.064, 10.229], [2.327, 10.572, 1.44], [5.928, 1.209, 9.195], [6.817, 3.734, 5.216], [0.259, 9.906, 8.27], [1.8, 2.918, 5.329], [5.159, 9.907, 5.706], [4.517, 2.703, 6.048], [3.804, 0.409, 7.575], [1.145, 3.149, 1.889], [4.18, 5.525, 10.343], [10.983, 6.709, 8.218], [0.358, 8.326, 1.681], [2.581, 10.592, 9.633], [7.122, 6.181, 9.246], [6.427, 0.934, 6.743], [0.864, 1.239, 7.261], [2.805, 7.782, 0.8], [3.127, 5.625, 6.957], [6.818, 0.927, 1.69], [1.962, 4.886, 3.623], [8.303, 5.885, 3.877], [8.611, 5.801, 6.356], [9.893, 2.063, 1.54], [4.656, 0.298, 0.063], [0.524, 4.086, 7.614], [5.456, 1.273, 3.898], [6.05, 7.115, 3.053], [8.92, 6.438, 11.006], [6.954, 8.332, 10.784], [5.526, 2.975, 11.291], [0.908, 1.131, 10.752], [9.452, 3.066, 6.507], [10.362, 3.598, 10.943], [6.313, 10.074, 3.253], [8.393, 4.351, 1.386], [10.065, 10.96, 2.478], [6.519, 6.097, 0.645], [0.684, 6.005, 0.145], [2.18, 10.047, 6.393], [4.37, 4.95, 4.636], [3.993, 3.06, 8.892], [9.252, 8.124, 1.82], [4.183, 7.533, 5.247], [3.102, 4.765, 1.171], [8.889, 3.112, 3.663], [6.884, 7.912, 5.446], [3.803, 9.165, 3.283], [8.733, 9.323, 9.104], [0.901, 9.737, 3.603], [10.778, 4.463, 4.862], [8.055, 2.373, 10.902], [10.811, 8.239, 10.431], [3.566, 2.883, 3.101], [1.938, 7.218, 3.626], [10.711, 5.766, 2.223], [1.1, 6.319, 5.853], [8.011, 0.622, 4.004], [6.014, 4.132, 2.765], [10.541, 7.456, 4.322], [10.926, 1.476, 4.651], [8.919, 9.241, 4.324], [6.606, 3.764, 7.919]], "Si": [[7.317, 6.757, 10.702], [9.082, 3.12, 0.611], [2.506, 3.896, 2.437], [7.289, 9.545, 9.789], [6.618, 0.369, 3.197]], "Ta": [[7.123, 5.506, 2.34], [2.796, 0.259, 11.233], [5.507, 8.57, 4.11], [5.151, 3.185, 4.316], [10.366, 8.547, 8.6], [8.739, 7.554, 5.323], [5.432, 2.427, 7.755], [0.246, 2.704, 6.135], [0.841, 2.892, 0.016], [0.212, 5.878, 3.854], [8.645, 4.186, 5.218], [5.427, 10.794, 7.275], [3.951, 3.671, 10.667], [3.004, 6.133, 5.066], [10.313, 9.209, 3.041], [10.449, 7.107, 0.643], [1.294, 5.787, 7.705], [2.144, 8.801, 2.444], [2.493, 6.293, 11.029], [9.597, 1.376, 3.326], [6.459, 1.2, 11.091], [1.827, 10.997, 7.843]]}}, "run_times": ["melt and quench on the learned potential PET-MAD-S 1.6 (with VASP's single points, to correct its pressure), 6 runs (98 to 101 atoms): 6,526 to 12,506 s each on 4 vCPUs (AMD EPYC).", "r²SCAN+rVV10 relaxation in VASP, 6 runs (98 to 101 atoms): 484 to 3,334 s each on 16 vCPUs (AMD EPYC).", "r²SCAN response to a field in VASP, 4 runs (98 to 101 atoms): 1,984 to 3,487 s each on 16 vCPUs (AMD EPYC).", "r²SCAN response to a field in VASP (again, by damped steps, as the Born charges had missed their sum rule) (98 atoms): 5,120 s on 16 vCPUs (AMD EPYC).", "r²SCAN+rVV10 force constants in VASP, 4 runs (98 to 101 atoms): 540 to 786 s each on 16 vCPUs (AMD EPYC, Intel Xeon).", "r²SCAN+rVV10 elastic constants in VASP, 6 runs (98 to 101 atoms): 887 to 2,064 s each on 16 vCPUs (AMD EPYC, Intel Xeon).", "HSE06 levels in VASP, 4 runs (98 to 101 atoms): 216 to 455 s each on 16 vCPUs (AMD EPYC, Intel Xeon).", "r²SCAN optical spectrum in VASP, 4 runs (98 to 101 atoms): 561 to 1,058 s each on 16 vCPUs (AMD EPYC, Intel Xeon)."]}